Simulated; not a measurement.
{"formula": "Ni2CoTe2", "space_group": "Ibam", "property": "optical response and colour of a metal", "method": {"name": "r²SCAN", "program": "dft", "known_error": "In our tests on 21 metals, its reflectance near 633 nm missed the measured one by 4 percentage points in the median, but by 19 to 28 in copper, TiN and AuAl₂, and in an earlier test by 38 in VN."}, "notes": ["The spectrum is that of independent particles, without local fields or spin–orbit coupling. The free electrons' damping isn't calculated, but taken as 0.1 eV. The transitions between bands are smeared by 0.1 eV, and their lifetimes, which would smooth peaks and dips, are left out.", "A reflectance is a flat surface's at normal incidence, and the colour is that of its mirror reflection in daylight. They and ε are means over polarisations. The film is free-standing and has that mean ε, and the sunlight is AM1.5G. The sphere is far smaller than the wavelength, and a value for a range is a mean over photon energy.", "The lowest plasmon is taken as the first energy at which ε₁ rises through zero with an ε₂ under 2, or under 5 if that zero is sharp. The strongest peak of energy loss can lie far higher. Over 8 eV ε₁ often grazes zero, so the plasmon can be many eV wide, and another zero could have counted. Its energy hasn't been tested against measurement."], "structure": {"cell": {"a": 5.989, "b": 10.437, "c": 5.179}, "sites": [["Ni", "8j", 0.1532, 0.3934, 0], ["Co", "4a", 0, 0, 0.25], ["Te", "8j", 0.2436, 0.1432, 0]], "relaxed_in": "r²SCAN", "starting_structure": "a calculated one from the Alexandria database"}, "values": {"unscreened_plasma_energy_of_free_electrons_eV": 3.36, "least_unscreened_plasma_energy_over_polarisations_eV": 2.91, "polarisation_of_plasmon_and_onset": "along c", "lowest_plasmon_eV": 18.46, "interband_onset_eV": null, "reflectance_percent": {"450 nm": 52, "550 nm": 56, "633 nm": 60, "650 nm": 60}, "permittivity_at_633_nm": {"ε1": -5.5, "ε2": 21}, "interband_ε2": {"0.5 eV": 60, "0.75 eV": 51, "1 eV": 42, "1.25 eV": 31, "1.5 eV": 28, "2 eV": 20, "3 eV": 10, "5 eV": 9.1}, "plasmonic_quality_−ε1/ε2_at_633_nm": 0.26, "colour_CIELAB": {"L*": 80, "a*": 2, "b*": 4, "C*": 4}, "sunlight_absorbed_by_an_opaque_piece_percent": 41, "daylight_through_a_10_nm_film_percent": 26, "width_of_hyperbolic_range_eV": 0.0, "absorption_of_a_small_sphere_in_water_um2_per_um3": {"400 to 700 nm": 19, "700 to 1350 nm": 4.7}, "mean_interband_ε2_from_800_to_2500_nm": 40}, "ground_state": {"method": "r²SCAN", "program": "dft", "energy_above_hull_meV_per_atom": 145, "magnetic_order": "none"}, "notes_on_the_results": {"notes": ["The free electrons' plasma energy is 3.36 eV (2.9 along a, 3.6 along b and 3.6 along c). The plasmon is given for light polarised along c, where the crystal conducts best. That polarisation's ε₁ first rises through zero at 1.03 eV, but with an ε₂ of 37 that is too damped to count as a plasmon. The lowest zero that is sharp, or has little loss, is the plasmon at 18.46 eV.", "Up to 8 eV, the mean ε₂ of the transitions between bands has a local peak of 9.2 at 4.9 eV. For light polarised along c, the ε₂ of the transitions between bands is already over 1 at 0.3 eV, the lowest energy that is looked at, so no onset is given. A clear window, in which it stays under 1 just above the plasmon, is looked for only where the plasmon lies under 5 eV.", "At 633 nm, depending on the polarisation, it reflects 57% along a, 57% along b and 65% along c, a contrast of 8 points.", "Between 0.5 and 5 eV, a small sphere of it in water absorbs with its most prominent peak at 3.48 eV, where its cross-section for each volume is 47 μm² per μm³ and ε is −2.3 + 7.1i for the polarisation that absorbs most. The sphere's plasmon needs ε₁ near −3.5 and a small ε₂.", "From 0.64 eV to 1.74 eV, ε₁ is negative for one polarisation and positive for another, and that is the widest of several such stretches. But to count as hyperbolic it has to be larger in size than ε₂ in both, and no such range is 0.05 eV wide. Within that stretch it comes nearest at 0.92 eV, where ε is 7.3 + 38i along a, −15 + 62i along b and −2.6 + 41i along c."]}, "run_times": {"this_property": ["r²SCAN single point with independent-particle optics (10 atoms, 432 k-points, 166 bands, k·p interpolation between the k-points): 5.0 min on 4 vCPUs (Intel Xeon)."]}}